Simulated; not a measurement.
{"formula": "YScO2Se", "space_group": "P2_1/m", "property": "point defect", "of": {"defect": "O vacancy", "site": ["O", "2e", 0.9691, 0.25, 0.1038]}, "method": {"name": "HSE06 supercell at one k-point, with the atoms held where r²SCAN left them after a search in PBEsol, and corrected for its size", "program": "VASP 6.6.1, with our DFT code for the band gap and the permittivities, and pydefect 0.10.1 for the correction", "known_error": "Seven anion vacancies' levels were 0.5 eV from measured ones on average."}, "notes": ["The remaining notes are on the crystal's structure and ground state.", "The gap in r²SCAN is typically 20 to 30% too narrow, by our tests."], "caution": "Some of these results are doubtful; see the notes after them.", "structure": {"cell": {"a": 6.378, "b": 3.935, "c": 7.322, "beta": 110.66}, "sites": [["Y", "2e", 0.1879, 0.25, 0.4343], ["Sc", "2e", 0.1562, 0.25, 0.9269], ["O", "2e", 0.9691, 0.25, 0.1038], ["O", "2e", 0.9861, 0.25, 0.6333], ["Se", "2e", 0.5328, 0.25, 0.2551]], "relaxed_in": "r²SCAN", "starting_structure": "a calculated one from the Alexandria database"}, "values": {"host_band_gap_eV": 3.25, "stable_charges": [2, 1, 0], "further_charges_may_be_stable": true, "transition_levels": [{"charges": "+2/+1", "above_valence_band_eV": 1.97, "below_conduction_band_eV": 1.28}, {"charges": "+1/0", "above_valence_band_eV": 2.26, "below_conduction_band_eV": 0.98}]}, "ground_state": {"method": "r²SCAN", "program": "our DFT code", "energy_above_hull_meV_per_atom": 5, "magnetic_order": "none"}, "notes_on_the_results": {"notes": ["Charges from +2 to 0 were calculated, in a supercell of 60 atoms whose images lie 10.1 Å apart. There, at one mean-value k-point, away from Γ, VASP relaxed seven defect structures with PBEsol, and then, with r²SCAN, the best at each charge that the defect held. A relaxation stops, often at its first step in the second functional, once it is predicted to gain under 4 meV more in the first or 8 meV in the second, and that gain is counted. One that runs out of steps may have up to 50 meV left. The size correction (after Kumagai and Oba) uses a static permittivity of 11 to 21 by axis. Of two sites it is on the one that is lowest at a charge of +2, by 0.95 eV in PBEsol. Its other charges were started only there, and on another site its levels may differ.", "VASP then ran HSE06 on three of the defect's structures and on the perfect cell, with the atoms held. Those are the states that were stable in r²SCAN or might become so, and the hybrid hasn't tested any other charge. The valence-band top is the perfect cell's highest level, moved by r²SCAN's step from its k-point to the true top, and the gap of 3.2 eV is HSE06's by our DFT code.", "As the Fermi level rises through the gap, the defect's charge goes from +2 to +1, then 0. (+2/+1) lies 1.97 eV above the valence-band top and 1.28 eV below the conduction-band bottom. (+1/0) lies 2.26 eV above the valence-band top and 0.98 eV below the conduction-band bottom. No negative state was found to be stable in the gap.", "Counting from the valence-band top, the study from r²SCAN's energies, in the same gap, has (+2/+1) at 1.87 eV; (+1/0) at 2.22 eV.", "At a charge of +2, its 3 nearest Sc (at first 2.05 to 2.11 Å away) move about 0.3 Å outwards, and its nearest Y (at first 2.33 Å away) moves about 0.25 Å outwards. At a charge of +1, with one unpaired electron and 83% of the atoms' spin on three Sc and one Y, its 3 nearest Sc (at first 2.05 to 2.11 Å away) move about 0.15 Å outwards, and its nearest Y (at first 2.33 Å away) moves about 0.15 Å outwards. At a charge of 0, its 3 nearest Sc (at first 2.05 to 2.11 Å away) move by under 0.05 Å on average, and its nearest Y (at first 2.33 Å away) moves about 0.05 Å outwards.", "No run was made at a negative charge, since the search stops where PBEsol shows no level of the defect's own for more electrons, so such a state isn't ruled out.", "HSE06 often makes so wide a gap too narrow, by a few tenths of an eV or, in the widest, by over 2 eV, so levels may lie further from one edge or both than is given, and one just inside the true gap may be missed."]}, "run_times": {"this_property": ["Our DFT code, r²SCAN single point (10 atoms, 54 k-points): 9 s on 4 vCPUs (AMD EPYC).", "Our DFT code, HSE06 single point with band energies (10 atoms, 54 k-points, bands at 3 k-points): 46 s on 16 vCPUs (AMD EPYC).", "Our DFT code, r²SCAN single point with band energies (10 atoms, 120 k-points, bands at 4 k-points): 12 s on 4 vCPUs (AMD EPYC).", "Our DFT code, r²SCAN DFPT Γ-point phonons, permittivity and Born charges with their ground state (10 atoms, 54 k-points, further k-points of its own for the field's response): 26 s on 16 vCPUs (AMD EPYC).", "pydefect, finite-size charge corrections, 9 runs: 1 to 4 s each on 4 vCPUs (AMD EPYC), summing to 24 s.", "Its runs, timed or not, include those on the perfect crystal, and the semilocal search for the defect's structures."]}}